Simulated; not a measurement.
{"formula": "Yb(O2)F2", "space_group": "C2/m", "property": "orbital make-up of the electronic states", "method": {"name": "r²SCAN+rVV10, with Löwdin's projections of the states", "program": "our DFT code", "known_error": "In our tests on 61 crystals, our DFT code and VASP agreed within 0.05 eV on a centre and 1 point on a share nine times in ten, but another choice of orbitals often changes a share by 10 to 60% of itself, and typically moves a centre by 0.1 eV, or by 0.3 for an early metal's d and 0.7 for a metal's p."}, "notes": ["Our DFT code projects the states on free atoms' orbitals, made orthogonal by Löwdin's method, and our own script averages over energy, so counts and shares are approximate.", "A shell's centre is the mean energy of the middle 80% of its filled states, over all its element's atoms, and its marks are the means around their 10% and 90% points. Its count includes its share of the bonds, so a formally empty shell has one too.", "What a shell has below the lowest energy that is counted, as in the 2s bands of N, O and F, is left out, so its count can be short.", "Energies are from the valence-band top, and states are counted down to −12 eV. A shell may have gaps between its marks, so its centre is a mean and needn't be a level. Weight in a distant band can pull a mark far out, and the centre too.", "The shares of the highest filled and the lowest empty state are means over any states that are degenerate with them. Those within 0.3 eV can differ, since a flatter band nearby can outweigh that state.", "The rest of the states lies in shells that aren't named, such as most elements' outer s, or in no orbital, as between the atoms. Most metals' empty p shells aren't projected on, so their neighbours' counts and shares take in part of that weight.", "The d shell of Yb is wide enough to take in part of the neighbours' states, so its weight in the filled states can be too high.", "These states are calculated without spin–orbit coupling, which would split Yb 4f.", "The remaining notes are on the crystal's structure and ground state.", "r²SCAN binds trivalent Yb too weakly, by about 0.6 eV for each Yb atom beyond its usual error, and divalent YbCl₂ by 0.4, in our tests against measurement. It also puts Yb's filled 4f levels too high, which narrows the gap of a compound of divalent Yb or closes it.", "Beside the open 4f shell of trivalent Ce, Eu or Yb, the gap in r²SCAN+rVV10 usually opens at the 4f levels, and was 4 to 8 times too narrow in our tests on five oxides.", "r²SCAN+rVV10 can choose the wrong magnetic order, or give one to a crystal that really has none."], "caution": "The crystal's structure or ground state is in some doubt; see the notes after the results.", "values": {"filled_shells": {"Yb 5d": {"electrons_per_atom": 0.9, "centre_eV": -5.76, "lower_mark_eV": -7.4, "upper_mark_eV": -2.6}, "Yb 4f": {"electrons_per_atom": 13.2, "centre_eV": -1.53, "lower_mark_eV": -2.3, "upper_mark_eV": -0.8}, "O 2p": {"electrons_per_atom": 4.0, "centre_eV": -4.84, "lower_mark_eV": -7.4, "upper_mark_eV": -0.8}, "F 2p": {"electrons_per_atom": 5.6, "centre_eV": -4.9, "lower_mark_eV": -6.3, "upper_mark_eV": -3.9}}, "shares_within_0.3_eV_of_the_valence_band_top_percent": {"Yb 4f": 51, "O 2p": 45, "F 2p": 2, "Yb 5d": 1, "the rest": 1}, "shares_within_0.3_eV_of_the_conduction_band_bottom_percent": {"Yb 4f": 85, "O 2p": 12, "F 2p": 2, "Yb 5d": 1, "the rest": 1}, "shares_of_the_highest_filled_state_percent": {"Yb 4f": 60, "O 2p": 36, "F 2p": 3, "the rest": 1}, "shares_of_the_lowest_empty_state_percent": {"Yb 4f": 98, "F 2p": 1, "the rest": 1}}, "structure": {"cell": {"a": 6.53, "b": 3.879, "c": 7.106, "beta": 136.81}, "sites": [["Yb", "2a", 0, 0, 0], ["O", "4i", 0.3828, 0, 0.476], ["F", "4i", 0.2393, 0, 0.8804]], "relaxed_in": "r²SCAN+rVV10", "starting_structure": "a calculated one from the Alexandria database"}, "ground_state": {"method": "r²SCAN+rVV10", "program": "our DFT code", "energy_above_hull_meV_per_atom": 175, "magnetic_order": "antiferromagnetic", "kind_of_order_is_decided_in_this_method": false}, "notes_on_the_results": {"notes": ["The remaining notes are on the crystal's structure and ground state.", "The crystal's relaxation moved far from the starting structure.", "The crystal's strongest bonds, judged by their lengths, formed layers before its relaxation, and now form a three-dimensional network.", "The magnetic order is undecided, since the states that were compared may fill their orbitals differently."]}, "run_times": {"this_property": ["Our DFT code, r²SCAN+rVV10 single point with density of states (10 atoms, 240 k-points, 1,512-point k-mesh for the density of states, spin-polarised): 29 s on 16 vCPUs (AMD EPYC)."]}}